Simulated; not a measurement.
{"formula": "La2Pt6AlB", "space_group": "I4mm", "property": "Bader charges", "method": {"name": "r²SCAN, with Bader's analysis of the density", "program": "our DFT code", "known_error": "In our tests on over 100 crystals, our DFT code's and VASP's mean charges of an element differed by 0.01 e in the median, and by about 0.3 e at most, in perchlorates, where our DFT code's match a calculation with all the electrons."}, "notes": ["Sites are numbered by element in the order of the structure's list, and are given only where an element's atoms differ by 0.05 e or more.", "A Bader charge is not an oxidation state: in a salt it's usually smaller, and in an alloy it also counts how the atoms share the space.", "Our own script averages the atoms' charges, and gives any maximum of the density on a bond between two like atoms of a non-metal or metalloid to those atoms.", "Electrons between the atoms, as in an electride, count as an atom's unless the density has a maximum there.", "The values leave out spin–orbit coupling."], "values": {"mean_charges_e": {"La": 1.73, "Pt": -0.98, "Al": 2.14, "B": 0.3}, "charges_of_unlike_sites_e": {"Pt1": -0.92, "Pt2": -1.4, "Pt3": -0.89}, "mean_basin_volumes_Å3": {"La": 19.2, "Pt": 21.8, "Al": 4.8, "B": 7.6}}, "structure": {"cell": {"a": 5.866, "c": 10.568}, "sites": [["La", "4b", 0, 0.5, 0], ["Pt", "2a", 0, 0, 0.0574], ["Pt", "2a", 0, 0, 0.5659], ["Pt", "8c", 0.2364, 0.2364, 0.7501], ["Al", "2a", 0, 0, 0.3449], ["B", "2a", 0, 0, 0.8555]], "relaxed_in": "r²SCAN", "starting_structure": "a calculated one from the Alexandria database"}, "ground_state": {"method": "r²SCAN", "program": "our DFT code", "energy_above_hull_meV_per_atom": 42, "magnetic_order": "none"}, "run_times": {"this_property": ["Our DFT code, r²SCAN single point with Bader charges (10 atoms, 600 k-points): 37 s on 4 vCPUs (AMD EPYC)."]}}